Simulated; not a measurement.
{"formula": "BaMg2Sb2", "space_group": "P-3m1", "property": "point defect", "of": {"defect": "Al on Mg's site"}, "method": {"name": "HSE06 supercell at one k-point, with the atoms held where r²SCAN+rVV10 left them after a search in PBEsol, and corrected for its size", "program": "VASP 6.6.1, with our DFT code for the band gap and the permittivities, and pydefect 0.10.1 for the correction"}, "notes": ["Charges from +1 to −1 were calculated, in a supercell of 50 atoms whose images lie 11.6 Å apart. There, at one mean-value k-point, away from Γ, VASP relaxed ten defect structures with PBEsol, and then, with r²SCAN+rVV10, the best at each charge that the defect held. A relaxation stops, often at its first step in the second functional, once it is predicted to gain under 4 meV more in the first or 8 meV in the second, and that gain is counted. One that runs out of steps may have up to 50 meV left. The size correction (after Kumagai and Oba) uses a static permittivity of 13.7 to 15.5 by axis.", "Only the nearest neighbours are listed, so longer bonds may be left out.", "A shallow level's depth isn't the hybrid's own, since the model takes its mass and permittivity from the study in r²SCAN.", "The remaining notes are on the crystal's structure and ground state.", "Without spin–orbit coupling, a narrow gap in r²SCAN+rVV10 of a compound of Sb, Te, Hg or Tl can be too wide as well as too narrow.", "With spin–orbit coupling a gap in r²SCAN+rVV10 is usually too narrow, so it needn't be nearer the real one than the gap without."], "caution": "Some of these results are doubtful; see the notes after them.", "structure": {"cell": {"a": 4.773, "c": 8.145}, "sites": [["Ba", "1a", 0, 0, 0], ["Mg", "2d", "1/3", "2/3", 0.3764], ["Sb", "2d", "1/3", "2/3", 0.7316]], "relaxed_in": "r²SCAN+rVV10", "starting_structure": "a measured one from the Crystallography Open Database"}, "values": {"host_band_gap_eV": 1.36, "stable_charges": [1, 0], "transition_levels": [{"charges": "+1/0", "above_valence_band_eV": 1.34, "below_conduction_band_eV": 0.02, "kind": "shallow donor"}]}, "ground_state": {"method": "r²SCAN+rVV10", "program": "our DFT code", "energy_above_hull_meV_per_atom": 0, "magnetic_order": "none"}, "notes_on_the_results": {"notes": ["VASP then ran HSE06 on two of the defect's structures and on the perfect cell, with the atoms held. Those are the states that were stable in r²SCAN or might become so, and the hybrid hasn't tested any other charge. The valence-band top is the perfect cell's highest level, moved by r²SCAN's step from its k-point to the true top, and the gap of 1.4 eV is HSE06's by our DFT code. These values leave out spin–orbit coupling, which narrows the ground state's gap by 0.21 eV.", "As the Fermi level rises through the gap, the defect's charge goes from +1 to 0. (+1/0) is shallow: no deeper state of its electron was found, and a hydrogen-like model with a calculated band mass of 0.34 free-electron masses binds it by roughly 0.023 eV. No negative state was found to be stable in the gap.", "Counting from the valence-band top, the study from r²SCAN+rVV10's energies, in the same gap, has (+1/0) shallow, about 0.023 eV from the conduction-band bottom by a hydrogen-like model.", "At a charge of +1, it has 4 Sb at 2.74 to 2.77 Å and 3 Mg at 3.47 Å, where Mg had 4 Sb at 2.89 Å and 3 Mg at 3.41 Å.", "In HSE06 some of the charge is in a band at a charge of 0, so that state is left out.", "At a charge of −1 the extra electrons spread widely from each of the search's usual starting structures that settled in PBEsol, whose conduction band lies too low. So four distorted starting structures were relaxed again at a k-point where that band lies 0.23 eV higher. The lowest structure that kept those electrons localised gave no such state back at the usual k-point, with its atoms held. A DX centre isn't ruled out.", "These further numbers aren't settled. A state at a charge of 0 isn't counted, since some of the charge is in a band. If it is counted, then by HSE06's own states, at +1 and 0, (+1/0) lies 0.01 eV below the conduction-band bottom. The energy of so spread an electron depends on the cell. At its one k-point, the perfect crystal's lowest empty level lies 0.25 eV above the conduction-band bottom, and the electron gains up to 0.08 eV by exchange with itself.", "The remaining notes are on the crystal's structure and ground state.", "Learned potentials relaxed some other structures of this formula and put them higher, and DFT didn't calculate them, so one may still be lower."], "on_the_method": {"known_error": "Twenty donors' levels were 0.13 eV from measured ones on average, but the eight deeper than 0.1 eV were 0.3 off and the worst 1.2."}}, "run_times": {"this_property": ["Our DFT code, r²SCAN single point, 2 runs (5 atoms): 6 s (75 k-points) and 9 s (288 k-points) on 4 vCPUs.", "Our DFT code, r²SCAN single point with band energies, 3 runs (5 atoms, 75 k-points): from 7 s (bands at 18 k-points) to 12 s (bands at 68 k-points) on 4 vCPUs (AMD EPYC), summing to 30 s.", "Our DFT code, HSE06 single point with band energies (5 atoms, 144 k-points, bands at 2 k-points): 50 s on 16 vCPUs (AMD EPYC).", "Our DFT code, r²SCAN single point with band energies (5 atoms, 144 k-points, bands at 4 k-points): 7 s on 4 vCPUs (AMD EPYC).", "Our DFT code, r²SCAN DFPT Γ-point phonons, permittivity and Born charges with their ground state (5 atoms, 144 k-points, 405-point k-mesh for the density and further k-points of its own for the field's response): 33 s on 16 vCPUs (AMD EPYC).", "pydefect, finite-size charge corrections, 11 runs: 2 to 3 s each on 4 vCPUs, summing to 26 s.", "Its runs, timed or not, include those on the perfect crystal, and the semilocal search for the defect's structures."]}}